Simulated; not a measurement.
{"formula": "Mg3Cu8In", "space_group": "P3m1", "property": "electric field gradients and quadrupole couplings", "method": {"name": "r²SCAN", "program": "dft", "known_error": "In our tests on 74 crystals, 83 quadrupole couplings of various elements lay typically 10% from the measured ones, and within 25% four times in five, though small ones can be far off."}, "notes": ["The gradients are for atoms at rest. Vzz is the tensor's principal value of largest size. A coupling is the size of eQVzz/h, for the isotope's tabulated quadrupole moment Q (Stone, IAEA, INDC(NDS)-0833, 2021). A site's number counts its element's sites in the structure's order.", "Spin–orbit coupling is left out, which can move the gradients at and beside In. In our tests it moved some heavy elements' by next to nothing, and Bi's in Bi₂Se₃ by over half."], "caution": "Some of these results are doubtful; see the notes after them.", "values": {"sites": {"Mg1": {"Vzz_1e21_V_per_m2": -0.41, "asymmetry": 0.0, "isotope": "25Mg", "quadrupole_coupling_size_MHz": 1.96, "highest_NQR_line_MHz": 0.589}, "Mg2": {"Vzz_1e21_V_per_m2": -0.67, "asymmetry": 0.0, "isotope": "25Mg", "quadrupole_coupling_size_MHz": 3.22, "highest_NQR_line_MHz": 0.967}, "Mg3": {"Vzz_1e21_V_per_m2": -0.43, "asymmetry": 0.0, "isotope": "25Mg", "quadrupole_coupling_size_MHz": 2.06, "highest_NQR_line_MHz": 0.617}, "Cu1": {"Vzz_1e21_V_per_m2": -5.4, "asymmetry": 0.0, "Vzz_axis": "along c", "isotope": "63Cu", "quadrupole_coupling_size_MHz": 28.7, "highest_NQR_line_MHz": 14.4}, "Cu2": {"Vzz_1e21_V_per_m2": -4.9, "asymmetry": 0.0, "Vzz_axis": "along c", "isotope": "63Cu", "quadrupole_coupling_size_MHz": 26.0, "highest_NQR_line_MHz": 13.0}, "Cu3": {"Vzz_1e21_V_per_m2": -5.06, "asymmetry": 0.15, "Vzz_axis": "at right angles to c", "isotope": "63Cu", "quadrupole_coupling_size_MHz": 26.9, "highest_NQR_line_MHz": 13.5}, "Cu4": {"Vzz_1e21_V_per_m2": -5.37, "asymmetry": 0.06, "Vzz_axis": "at right angles to c", "isotope": "63Cu", "quadrupole_coupling_size_MHz": 28.6, "highest_NQR_line_MHz": 14.3}, "In": {"Vzz_1e21_V_per_m2": null}}}, "structure": {"cell": {"a": 4.94, "c": 8.01}, "sites": [["Mg", "1a", 0, 0, 0], ["Mg", "1a", 0, 0, 0.3775], ["Mg", "1b", "1/3", "2/3", 0.5012], ["Cu", "1c", "2/3", "1/3", 0.4356], ["Cu", "1c", "2/3", "1/3", 0.9392], ["Cu", "3d", 0.4975, 0.5025, 0.1893], ["Cu", "3d", 0.8355, 0.1645, 0.686], ["In", "1b", "1/3", "2/3", 0.8756]], "relaxed_in": "r²SCAN", "starting_structure": "a calculated one from the Alexandria database"}, "ground_state": {"method": "r²SCAN", "program": "dft", "energy_above_hull_meV_per_atom": 3, "magnetic_order": "none"}, "notes_on_the_results": {"notes": ["In 10²¹ V/m², Vzz comes out as −1.73 (asymmetry 0.00) at In. That isn't given as a value, since it changes much with the k-points.", "At Cu2, a coarser mesh of k-points changes the gradient by 5%.", "At Cu4, a coarser mesh of k-points changes the gradient by 6%.", "By Löwdin's projections, Cu1's d orbitals hold 9.83 electrons, and dxy + dx²−y² − (dxz + dyz)/2 − dz² is +0.02, with z along the axis of Vzz; Cu3's d orbitals hold 9.81 electrons, and dxy + dx²−y² − (dxz + dyz)/2 − dz² is +0.02, with z along the axis of Vzz; Cu4's d orbitals hold 9.80 electrons, and dxy + dx²−y² − (dxz + dyz)/2 − dz² is +0.01, with z along the axis of Vzz. These counts move charge from anions to cations, so they compare only between sites with like neighbours, and to about 0.03 electron. A positive imbalance makes Vzz more positive, but uneven p orbitals, which aren't counted, often outweigh it.", "At Mg1, Mg2 and Mg3, a coarser mesh of k-points may change the gradient by up to a quarter, or by 0.04 × 10²¹ V/m² where it is small."]}, "run_times": {"this_property": ["r²SCAN single point with electric field gradients (12 atoms, 1,352 k-points): 43 s on 16 vCPUs (Intel Xeon).", "r²SCAN single point with electric field gradients (12 atoms, 600 k-points): 89 s on 4 vCPUs (Intel Xeon).", "r²SCAN single point (12 atoms, 700 k-points): 43 s on 4 vCPUs (AMD EPYC).", "Together these used 20 vCPU-minutes."]}}